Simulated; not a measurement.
{"formula": "Rb2LaPuO6", "space_group": "Fm-3m", "property": "relaxed structure and formation energy", "method": {"name": "r²SCAN", "program": "dft", "known_error": "On compounds of Pa to Cm in our tests, with or without rVV10, it missed over 50 measured formation enthalpies by 0.07 to 0.08 eV per atom and 147 volumes by 2.2% on average."}, "notes": ["A learned potential took the relaxation's first steps, and DFT finished it. No distortion of lower symmetry was looked for, except any that an order of spins or orbitals brings, so the crystal may be unstable against one.", "The values with spin–orbit coupling rest on a further run, with no atom moved and the spins started along c. All the others leave it out. With Pa to Cm we haven't tested the coupling's effect on the formation energy against measurement, and it can differ much between functionals and between programs.", "The hull is built from a list of measured and predicted phases of these elements, in the same method. Most of those were relaxed by a learned potential and then loosely by DFT, which in a few left the potential's cell as it was.", "In our tests the cohesive energies of Th to Cm missed by up to 1 eV per atom.", "The density takes Pu's mass number as 244.", "The formation energy is relative to bcc Rb, double hcp La, distorted δ-Pu (not its usual form, antiferromagnetic in r²SCAN, unlike the real metal) and O₂ molecules.", "Our list of phases has no other structure of this formula, so none was compared.", "A partly filled 5f shell has several states in r²SCAN, and a calculation can end in one that is up to 0.1 eV per atom above the lowest, with another gap and another ranking of the magnetic orders.", "The moments on plutonium are the spins alone, without the orbital moment, which opposes the spin and is usually as large or larger. The real moments on plutonium, and their order, may be quite different, or they may vanish.", "Plutonium has no stable isotope, so this crystal is radioactive.", "Its gap is called direct or indirect in the zone of the magnetic cell, which is twice as large as the crystal's primitive cell and folds its bands. r²SCAN puts the filled 5f levels of plutonium too high and the empty ones too low, so the real gap may be much wider than r²SCAN's, as it was by 1.5 to 2 eV in our tests of three dioxides.", "With spin–orbit coupling a gap in r²SCAN is usually too narrow, so it needn't be nearer the real one than the gap without.", "r²SCAN can choose the wrong magnetic order, or give one to a crystal that really has none."], "values": {"formation_energy_eV_per_atom": -2.692, "energy_above_hull_meV_per_atom": 0, "cohesive_energy_eV_per_atom": 5.26, "band_gap_eV": 2.1, "gap_is_direct": true, "least_direct_gap_eV": 2.1, "density_g_per_cm3": 6.31, "volume_Å3_per_atom": 17.11, "magnetic_order": "antiferromagnetic", "kind_of_order_is_decided_in_this_method": true, "net_moment_μB_per_formula_unit": 0.0, "formation_energy_with_spin_orbit_eV_per_atom": -2.757, "band_gap_with_spin_orbit_eV": 1.51, "dimensions_of_bonding": 3, "is_polar": false, "nearest_neighbours_Å": {"Pu–O": 2.01, "La–O": 2.4, "Rb–O": 3.12}, "neighbours": {"Rb": "12 O at 3.12 Å [RbO₁₂ cuboctahedron]", "La": "6 O at 2.40 Å [LaO₆ octahedron]", "Pu": "6 O at 2.01 Å [PuO₆ octahedron]", "O": "1 Pu at 2.01 Å, 1 La at 2.40 Å and 4 Rb at 3.12 Å"}, "shortest_distances_of_other_pairs_Å": {"Rb–La": 3.82, "Rb–Pu": 3.82}, "lowest_mixture_of_other_formulas": [{"formula": "Rb2PuO4", "space_group": "I4/mmm", "share_of_atoms": 0.7, "formation_energy_eV_per_atom": -2.46, "structure_is_from": "the Materials Project"}, {"formula": "La2O2(O2)", "space_group": "C2/m", "share_of_atoms": 0.3, "formation_energy_eV_per_atom": -3.141, "structure_is_by_analogy": true}], "energy_above_that_mixture_meV_per_atom": -28}, "structure": {"cell": {"a": 8.812}, "sites": [["Rb", "8c", 0.25, 0.25, 0.25], ["La", "4a", 0, 0, 0], ["Pu", "4b", 0.5, 0.5, 0.5], ["O", "24e", 0.2722, 0, 0]], "relaxed_in": "r²SCAN", "before_relaxation": {"source": "a calculated one from the Alexandria database", "space_group": "Fm-3m", "cell": {"a": 8.884}, "sites": [["Rb", "8c", 0.25, 0.25, 0.25], ["La", "4a", 0, 0, 0], ["Pu", "4b", 0.5, 0.5, 0.5], ["O", "24e", 0.2716, 0, 0]]}}, "notes_on_the_results": {"notes": ["Through its 6 O, La shares corners with 6 Pu. Through its 6 O, Pu shares corners with 6 La. That count leaves out Rb.", "The relaxed crystal is itself among the listed phases, one from Alexandria."]}, "run_times": {"relaxation_and_ground_state": ["The learned potential PET-OMat, first guess at the structure, which DFT may not use (10 atoms): 6 s on 4 vCPUs (AMD EPYC).", "r²SCAN single point, 7 runs: from 4 s (10 atoms, 4×4×4 k-mesh, light settings) to 36 s (20 atoms, 32 k-points, spin-polarised, light settings) on 4 vCPUs (Intel Xeon), summing to 2.8 min.", "r²SCAN single point, 3 runs (20 atoms, spin-polarised): from 13 s (108 k-points) to 22 s (32 k-points, light settings) on 16 vCPUs, summing to 51 s.", "r²SCAN relaxation (10 atoms, 4×4×4 k-mesh, spin-polarised, 4 steps): 39 s on 4 vCPUs (Intel Xeon).", "r²SCAN single point with band energies, 2 runs (20 atoms, 108 k-points, spin-polarised): 20 s (bands at 19 k-points) and 32 s (bands at 39 k-points) on 16 vCPUs (Intel Xeon).", "r²SCAN single point with band energies (20 atoms, 25 k-points, bands at 8 k-points, spin-polarised): 36 s on 4 vCPUs (Intel Xeon).", "r²SCAN+SOC single point with band energies, 2 runs (20 atoms, 25 k-points): 87 s (bands at 8 k-points) and 3.9 min (with a search for the band edges over many further k-points) on 16 vCPUs.", "Together these used 2.2 vCPU-hours."]}}